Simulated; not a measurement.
{"formula": "Y2Si4CN6", "space_group": "P2_1/c", "property": "large polarons", "method": {"name": "r²SCAN, by Fröhlich's model and Feynman's solution of it, from the band masses, the Born charges and the vibrations at Γ", "program": "dft", "known_error": "In our tests on six simple semiconductors and halides, the electrons' coupling lay within 20% of the value that follows from measurements in five (listed by Devreese, arXiv:cond-mat/0004497) and was half of it in CuCl (whose measured phonon we took from memory), and holes, edges of d or f bands and compounds of Pb, Bi or Po weren't tested."}, "notes": ["Masses are in electron masses, at the polar phonons' energy from each band edge, and α is the Fröhlich coupling. The model leaves out short-range forces, which can trap a carrier whatever its α.", "Here k is in the reciprocal vectors of the cell that is given.", "The remaining notes are on the crystal's structure and ground state.", "The gap in r²SCAN is typically 20 to 30% too narrow, by our tests."], "caution": "Some of these results are doubtful; see the notes after them.", "values": {"electron_frohlich_coupling": 2.86, "electron_polaron_binding_meV": 182, "electron_polaron_mass_m_e": 3.3, "hole_frohlich_coupling": null, "hole_polaron_binding_meV": null, "hole_polaron_mass_m_e": null, "mean_longitudinal_polar_phonon_meV": 61}, "structure": {"cell": {"a": 5.921, "b": 9.922, "c": 11.882, "beta": 119.63}, "sites": [["Y", "4e", 0.1562, 0.0875, 0.4185], ["Y", "4e", 0.1703, 0.066, 0.9053], ["Si", "4e", 0.1772, 0.2276, 0.659], ["Si", "4e", 0.2993, 0.706, 0.8238], ["Si", "4e", 0.3362, 0.7119, 0.5792], ["Si", "4e", 0.495, 0.5205, 0.2496], ["C", "4e", 0.4762, 0.7085, 0.2466], ["N", "4e", 0.0037, 0.2097, 0.0018], ["N", "4e", 0.0184, 0.2378, 0.2455], ["N", "4e", 0.2015, 0.054, 0.6371], ["N", "4e", 0.2603, 0.5361, 0.7788], ["N", "4e", 0.4405, 0.5441, 0.6016], ["N", "4e", 0.4614, 0.7155, 0.9901]], "relaxed_in": "r²SCAN", "starting_structure": "a calculated one from the Materials Project"}, "ground_state": {"method": "r²SCAN", "program": "dft", "energy_above_hull_meV_per_atom": 0, "magnetic_order": "none"}, "notes_on_the_results": {"notes": ["ε∞ is 5.23 and ε₀ is 16.5, and 1/ε∞ − 1/ε₀, as a mean over directions, is 0.130. The longitudinal polar modes that screen most lie between 19 and 127 meV. One mean stands for them only roughly.", "Electrons, at Γ: the conductivity mass is 1.7, and α uses ⟨√m⟩² = 1.9. Summed over the polar modes, α is 2.86, and with a mean phonon of 61 meV the length √(ħ/2mω) is 5.8 Å. The polaron is bound by 182 meV, and its mass is 3.3. By direction and band, the masses run from about 1.0 to 4.0 or more, so one mass stands for them only roughly. So heavy a carrier, with so short a length, may really be a small polaron, which this model doesn't describe.", "Holes, at a point near k = (0.5, 0.11, 0): the conductivity mass is 2.3, and α uses ⟨√m⟩² = 3.3. Summed over the polar modes, α is 3.71, and with a mean phonon of 62 meV the length √(ħ/2mω) is 4.3 Å. The polaron is bound by 244 meV, and its mass is 11. With the band's anisotropy, the coupling is taken to add to the polaron's mass as α = 5.42 would in a round band. By direction and band, the masses run from about 1.2 to 25 or more, so one mass stands for them only roughly. So heavy a carrier, with so short a length, may really be a small polaron, which this model doesn't describe. None of these numbers for the holes counts as a value, since in r²SCAN another valley at a point near k = (0.04, 0, 0.1), or a flat stretch of the band, lies within 0.05 eV of their edge, and the model leaves that out."]}, "run_times": {"this_property": ["r²SCAN DFPT Γ-point phonons, permittivity and Born charges with their ground state (52 atoms, 16 k-points, further k-points of its own for the field's response): 3.5 min on 16 vCPUs (AMD EPYC).", "r²SCAN single point with band energies, 5 runs (52 atoms, 16 k-points): from 11 s (bands at 10 k-points) to 40 s (bands at 197 k-points) on 16 vCPUs (AMD EPYC), summing to 1.9 min.", "Together these used 86 vCPU-minutes."]}}